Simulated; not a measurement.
{"formula": "Li2AgSbS4", "space_group": "I-4", "property": "band gap", "method": {"name": "HSE06, without phonons or spin–orbit coupling, but for the values that name the coupling", "program": "dft", "known_error": "In our tests on 80 compounds of Cu or Ag, HSE06 missed the measured gap by 0.35 eV on average, and was usually too narrow."}, "notes": ["The change that spin–orbit coupling makes to the gap is from HSE06 made self-consistent with it."], "values": {"band_gap_eV": 2.48, "gap_type": "direct", "valence_top_at": "Γ", "conduction_bottom_at": "Γ", "least_direct_gap_eV": 2.48, "band_gap_with_spin_orbit_eV": 2.48, "least_direct_gap_with_spin_orbit_eV": 2.48}, "structure": {"cell": {"a": 5.679, "c": 11.249}, "sites": [["Li", "2a", 0, 0, 0], ["Li", "2c", 0, 0.5, 0.25], ["Ag", "2b", 0, 0, 0.5], ["Sb", "2d", 0, 0.5, 0.75], ["S", "8g", 0.2308, 0.2515, 0.8709]], "relaxed_in": "r²SCAN", "starting_structure": "a calculated one from the Alexandria database"}, "ground_state": {"method": "r²SCAN", "program": "dft", "energy_above_hull_meV_per_atom": 10, "band_gap_eV": 1.75, "band_gap_with_spin_orbit_eV": 1.74, "magnetic_order": "none"}, "run_times": {"this_property": ["HSE06 single point with band energies (8 atoms, 4×4×4 k-mesh, bands at 3 k-points): 10 s on 16 vCPUs (AMD EPYC).", "HSE06 single point (8 atoms, 3×3×3 k-mesh): 4 s on 16 vCPUs (AMD EPYC).", "HSE06+SOC single point (8 atoms, 3×3×3 k-mesh): 24 s on 16 vCPUs (Intel Xeon).", "Together these used 10 vCPU-minutes."]}}